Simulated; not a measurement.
{"formula": "C7H9LiO9S", "space_group": "P-1", "property": "orbital make-up of the electronic states", "method": {"name": "r²SCAN+rVV10, with Löwdin's projections of the states", "program": "our DFT code", "known_error": "In our tests on 61 crystals, our DFT code and VASP agreed within 0.05 eV on a centre and 1 point on a share nine times in ten, but another choice of orbitals often changes a share by 10 to 60% of itself, and typically moves a centre by 0.1 eV, or by 0.3 for an early metal's d and 0.7 for a metal's p."}, "notes": ["Our DFT code projects the states on free atoms' orbitals, made orthogonal by Löwdin's method, and our own script averages over energy, so counts and shares are approximate.", "A shell's centre is the mean energy of the middle 80% of its filled states, over all its element's atoms, and its marks are the means around their 10% and 90% points. Its count includes its share of the bonds, so a formally empty shell has one too.", "Energies are from the valence-band top, and states are counted down to −12 eV. A shell may have gaps between its marks, so its centre is a mean and needn't be a level. Weight in a distant band can pull a mark far out, and the centre too.", "The shares of the highest filled and the lowest empty state are means over any states that are degenerate with them. Those within 0.3 eV can differ, since a flatter band nearby can outweigh that state.", "The rest of the states lies in shells that aren't named, such as most elements' outer s, or in no orbital, as between the atoms. Most metals' empty p shells aren't projected on, so their neighbours' counts and shares take in part of that weight.", "The remaining notes are on the crystal's structure and ground state.", "The gap in r²SCAN+rVV10 is typically 20 to 30% too narrow, by our tests."], "caution": "Some of these results are doubtful; see the notes after them.", "values": {"filled_shells": {"H 1s": {"electrons_per_atom": 0.4, "centre_eV": -7.29, "lower_mark_eV": -10.4, "upper_mark_eV": -4.2}, "C 2p": {"electrons_per_atom": 2.6, "centre_eV": -5.32, "lower_mark_eV": -10.1, "upper_mark_eV": -0.8}, "O 2p": {"electrons_per_atom": 4.8, "centre_eV": -4.45, "lower_mark_eV": -8.5, "upper_mark_eV": -1.9}, "S 3p": {"electrons_per_atom": 1.4, "centre_eV": -7.49, "lower_mark_eV": -10.6, "upper_mark_eV": -5.1}}, "shares_within_0.3_eV_of_the_valence_band_top_percent": {"C 2p": 66, "O 2p": 32, "the rest": 1}, "shares_within_0.3_eV_of_the_conduction_band_bottom_percent": {"C 2p": 71, "O 2p": 24, "the rest": 4}, "shares_of_the_highest_filled_state_percent": {"C 2p": 68, "O 2p": 31, "the rest": 1}, "shares_of_the_lowest_empty_state_percent": {"C 2p": 69, "O 2p": 27, "the rest": 4}}, "structure": {"cell": {"a": 6.556, "b": 7.146, "c": 11.551, "alpha": 83.52, "beta": 78.67, "gamma": 68.61}, "sites": [["Li", "2i", 0.2222, 0.0243, 0.4801], ["H", "2i", -0.0054, 0.0854, 0.3256], ["H", "2i", 0.0503, 0.6353, 0.8133], ["H", "2i", 0.1418, 0.7254, 0.6033], ["H", "2i", 0.0856, 0.5984, 0.3669], ["H", "2i", 0.1581, 0.3434, 0.9007], ["H", "2i", 0.2435, 0.781, 0.1306], ["H", "2i", 0.3169, 0.6133, 0.3601], ["H", "2i", 0.3591, 0.3094, 0.3429], ["H", "2i", 0.4717, 0.3896, 0.1495], ["C", "2i", 0.1192, 0.1247, 0.1018], ["C", "2i", 0.2389, 0.1842, 0.888], ["C", "2i", 0.2312, 0.0514, 0.9859], ["C", "2i", 0.3463, 0.114, 0.778], ["C", "2i", 0.3342, 0.8416, 0.9703], ["C", "2i", 0.4555, 0.9046, 0.7633], ["C", "2i", 0.4464, 0.7707, 0.8596], ["O", "2i", 0.0331, 0.3225, 0.1078], ["O", "2i", 0.056, 0.8675, 0.5931], ["O", "2i", 0.1045, 0.0094, 0.1894], ["O", "2i", 0.1962, 0.2412, 0.5812], ["O", "2i", 0.2416, 0.484, 0.6957], ["O", "2i", 0.241, 0.5376, 0.331], ["O", "2i", 0.328, 0.7066, 0.0591], ["O", "2i", 0.4355, 0.1568, 0.344], ["O", "2i", 0.4348, 0.7656, 0.4105], ["S", "2i", 0.3369, 0.2793, 0.6534]], "relaxed_in": "r²SCAN+rVV10", "starting_structure": "a measured one from the Crystallography Open Database"}, "ground_state": {"method": "r²SCAN+rVV10", "program": "our DFT code", "energy_above_hull_meV_per_atom": 110, "magnetic_order": "none"}, "notes_on_the_results": {"notes": ["What a shell has below the lowest energy that is counted, as in the 2s bands of N, O and F, is left out, so its count can be short. That limit may run through a band here, so the marks and centres of H 1s, C 2p and S 3p may depend on it.", "The remaining notes are on the crystal's structure and ground state.", "Its volume ends 7% smaller than in the measured structure from which it began. The calculation leaves out thermal and zero-point expansion."]}, "run_times": {"this_property": ["Our DFT code, r²SCAN+rVV10 single point with density of states (54 atoms, 48 k-points, 405-point k-mesh for the density of states): 89 s on 16 vCPUs (AMD EPYC)."]}}